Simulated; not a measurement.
{"formula": "MoS2", "space_group": "P6_3/mmc", "property": "a dopant's or impurity's charge states, levels and formation energy", "of": {"defect": "W on Mo's site"}, "series": ["Guests on Mo's site in MoS2 (P6_3/mmc)", "W on Mo's site in different crystals"], "results": {"r²SCAN+rVV10": {"method": {"name": "r²SCAN+rVV10 supercell at one k-point, searched from several starting structures in PBEsol, corrected for its size, and set against HSE06's band edges, with the energies of the states that are stable or nearly so from a larger supercell of 114 atoms at four k-points", "program": "VASP 6.6.1 for the supercells and the alignment of the band edges, and our DFT code for the host's permittivities, gap in HSE06 and competing phases, with our own scripts for the search, the relaxations and the size correction", "known_error": "As it's run here, against 33 measured levels of 4d and 5d metals on a site (21 in Si or Ge), this method was 0.18 eV off on average, or 14% of the gap (35% at worst), and mostly too high, where guessing mid-gap is 26% off. Any that it didn't find in the gap (5) count as at its edge. That passed our mark. The tests of the method as it's run here weren't blind: the calculation, and our rules for which values count, were refined after results on those cases had been seen, though nothing was fitted to them. Formation energies were checked only for 8 interstitial 3d metals in Si, and were 0.43 eV (16%) from measured ones on average, and mostly too low.", "formation_energies": "They are VASP's, all lowered by 0.04 eV, which is our DFT code's difference from it on single points at a charge of 0, each with its own elements. That is because VASP's PAW files here are lighter."}, "values": {"host_band_gap_in_HSE06_eV": 1.48, "stable_charges": [0], "further_charges_may_be_stable": true, "transition_levels": [], "formation_energy_with_fermi_level_at_valence_band_top_eV": {"0": 0.0}, "formation_energy_with_fermi_level_in_mid_gap_eV": 0.0, "growth_for_these_energies": {"favours_the_defect": "most", "chemical_potentials_from_elements_at_0_K_eV": {"W": 0.0, "Mo": -0.21}, "in_equilibrium_with": ["solid WMo₂S₆ (structure from our own calculations)"]}}, "bader_charges": {"method": "Bader's partition of r²SCAN+rVV10's density in our DFT code, on VASP's structures and spins, in units of e. They are usually much smaller than formal charges.", "by_the_cell's_charge": {"0": {"guest": 1.49, "atom_that_it_replaces": 1.32, "nearest_neighbours": [{"element": "S", "count": 6, "mean_charge": -0.68, "in_the_perfect_crystal": -0.66}]}}}, "second_code": {"method": "Our DFT code repeated the stable states in r²SCAN+rVV10 as single points on VASP's structures and spins, with its own PAW files and its own energies of the elements. It then searched each for a lower electronic state, with the spin free and the atoms held. The structures, the band edges, any change in a larger supercell and any hydrogen-like estimate are taken from the first calculation, so those aren't checked.", "formation_energy_from_the_elements_in_mid_gap": {"VASP_eV": 0.25, "dft_eV": 0.21, "difference_as_percent": -16.3}, "search_by_charge": {"0": "It found no state more than 0.05 eV lower."}}}, "HSE06": {"method": {"name": "HSE06 supercell at one k-point, with the atoms relaxed from where r²SCAN+rVV10 left them after a search in PBEsol, and corrected for its size, with r²SCAN+rVV10's changes of energy in a larger supercell of 114 atoms at four k-points", "program": "Our DFT code, after the semilocal runs in VASP 6.6.1, with our own scripts for the search, the relaxations and the size correction", "known_error": "As it's run here, against 33 measured levels of 4d and 5d metals on a site (21 in Si or Ge), this method was 0.12 eV off on average, or 10% of the gap (32% at worst), and mostly too high, where guessing mid-gap is 26% off. Any that it didn't find in the gap (6) count as at its edge. That passed our mark. The tests of the method as it's run here weren't blind: the calculation, and our rules for which values count, were refined after results on those cases had been seen, though nothing was fitted to them."}, "values": {"host_band_gap_eV": 1.35, "stable_charges": [0], "further_charges_may_be_stable": true, "transition_levels": []}}, "DD-RSH-CAM": {"method": {"name": "DD-RSH-CAM supercell at one k-point, with the atoms relaxed from where r²SCAN+rVV10 left them after a search in PBEsol, and corrected for its size, with r²SCAN+rVV10's changes of energy in a larger supercell of 114 atoms at four k-points", "program": "Our DFT code, after the semilocal runs in VASP 6.6.1, with our own scripts for the search, the relaxations and the size correction", "known_error": "As it's run here, against 31 measured levels of 4d and 5d metals on a site (21 in Si or Ge), this method was 0.17 eV off on average, or 13% of the gap (32% at worst), and mostly too high, where guessing mid-gap is 25% off. Any that it didn't find in the gap (6) count as at its edge. That passed our mark. It gave no value for 2 more. The tests of the method as it's run here weren't blind: the calculation, and our rules for which values count, were refined after results on those cases had been seen, though nothing was fitted to them."}, "values": {"host_band_gap_eV": 1.38, "stable_charges": [0], "further_charges_may_be_stable": true, "transition_levels": []}}}, "agreement": "The functionals r²SCAN+rVV10, HSE06 and DD-RSH-CAM agree that this defect stays neutral, with no donor or acceptor level. Further charges may be stable in each. These results aren't independent: the hybrids start from r²SCAN+rVV10's structures and spins, or from each other's, and try no other charge, and r²SCAN+rVV10 takes HSE06's band edges.", "formation_energy_from_the_elements_in_mid_gap": {"about": "The guest comes from its element at 0 K, and any atom that it replaces returns to its own, so no compound limits their chemical potentials. The Fermi level is in the middle of HSE06's gap, and each method has its own lowest charge there. The elements have r²SCAN's structures and magnetic orders in each method, but for weak moments and moves worth under 0.05 eV, and any change that r²SCAN found in a larger supercell is added in each. Unless it's noted otherwise, the r²SCAN and rev-vdW-DF2 values are VASP's, shifted by our DFT code's difference from it on single points in r²SCAN. The HSE06 value comes from the same code and supercells as its levels, with no dispersion forces. The rev-vdW-DF2 value comes from single points in VASP on r²SCAN's structures and spins, at each charge within 0.5 eV of the lowest in r²SCAN. HSE06's and rev-vdW-DF2's formation energies haven't been checked against measurements. HSE06's value rests on elemental Mo and W, and a hybrid is poorly suited to a metal with partly filled d bands.", "r²SCAN+rVV10": {"program": "VASP, shifted towards our DFT code", "charge": 0, "energy_eV": 0.21}, "HSE06": {"program": "our DFT code", "charge": 0, "energy_eV": 0.16, "by_charge_with_fermi_level_at_valence_band_top_eV": {"0": 0.16}}, "rev-vdW-DF2": {"program": "VASP, shifted towards our DFT code", "charge": 0, "energy_eV": 0.18}, "agreement": {"on_the_sign": "they agree", "spread_eV": 0.05, "spread_as_percent_of_the_mean_size": 27}}, "explaining_quantities": {"about": "These are for the first supercell, and the charges that came out stable, except those whose energy is only an estimate. Each functional relaxes from the last one's structure, and stops once it's predicted to gain under 8 meV more (16 in r²SCAN, after its first step), so distances may be a few hundredths of an Å off its own minimum, or still the last one's. One k-point can split bonds that should be equal, by as much as 6% for a soft centre in a narrow gap, and so a splitting of that size doesn't show a real distortion. A guest's move off its site may be false too. Orbitals are Kohn–Sham ones at the supercell's one k-point, which misses the band edges, and count from that functional's own valence-band top with no correction for the cell's charge, so they aren't transition levels. The nearest atoms needn't all be bonded.", "host_band_edges_on_r²SCAN+rVV10's_structure_with_the_mean_potentials_aligned": {"r²SCAN+rVV10": {"valence_band_top_eV": 0.0, "conduction_band_bottom_eV": 1.02}, "HSE06": {"valence_band_top_eV": -0.29, "conduction_band_bottom_eV": 1.19}}, "host_static_permittivity_in_r²SCAN_principal_values": [5.8, 14.8, 14.8], "r²SCAN+rVV10": {"moments_and_shares": "within VASP's atomic spheres", "nearest_atoms_of_the_replaced_atom_Å": {"S": [2.4, 2.4, 2.4, 2.4, 2.4, 2.41]}, "by_charge": {"0": {"no_atom_moved_in_this_functional": true, "nearest_atoms_Å": {"S": [2.4, 2.4, 2.4, 2.4, 2.41, 2.41]}, "guest_off_its_site_Å": 0.0, "largest_move_of_a_host_atom_Å": 0.0, "the_cell's_moment_μB": 0, "highest_filled_orbital": {"eV": -0.32, "percent_on_the_guest": 3}, "lowest_empty_orbital": {"eV": 1.33, "percent_on_the_guest": 2}}}}, "HSE06": {"moments_and_shares": "Hirshfeld's and Voronoi's, in our DFT code", "nearest_atoms_of_the_replaced_atom_Å": {"S": [2.39, 2.39, 2.39, 2.39, 2.39, 2.39]}, "by_charge": {"0": {"no_atom_moved_in_this_functional": true, "nearest_atoms_Å": {"S": [2.39, 2.39, 2.39, 2.39, 2.39, 2.4]}, "guest_off_its_site_Å": 0.0, "largest_move_of_a_host_atom_Å": 0.0, "the_cell's_moment_μB": 0, "highest_filled_orbital": {"eV": -0.35, "percent_on_the_guest": 3}, "lowest_empty_orbital": {"eV": 1.77, "percent_on_the_guest": 0}}}}, "DD-RSH-CAM": {"moments_and_shares": "Hirshfeld's and Voronoi's, in our DFT code", "nearest_atoms_of_the_replaced_atom_Å": {"S": [2.39, 2.39, 2.39, 2.39, 2.39, 2.39]}, "by_charge": {"0": {"no_atom_moved_in_this_functional": true, "nearest_atoms_Å": {"S": [2.39, 2.39, 2.39, 2.39, 2.39, 2.39]}, "guest_off_its_site_Å": 0.0, "largest_move_of_a_host_atom_Å": 0.0, "the_cell's_moment_μB": 0, "highest_filled_orbital": {"eV": -0.34, "percent_on_the_guest": 3}, "lowest_empty_orbital": {"eV": 1.78, "percent_on_the_guest": 0}}}}}, "structure": {"host": {"relaxed_in": "r²SCAN+rVV10", "relaxed_by": "our DFT code", "cell": {"a": 3.173, "c": 12.436}, "sites": [["Mo", "2c", "1/3", "2/3", 0.25], ["S", "4f", "1/3", "2/3", 0.6249]], "starting_structure": "a measured one from the Crystallography Open Database"}, "defect_in_r²SCAN+rVV10": {"supercell_vectors_Å": [[9.52, 0.0, 0.0], [4.76, 8.244, 0.0], [0.0, 0.0, 12.436]], "the_16_nearest_atoms_from_the_guest_by_charge_Å": {"0": [["S", -1.58, -0.91, 1.55], ["S", -1.58, -0.91, -1.55], ["S", 0.01, 1.83, 1.55], ["S", 1.59, -0.91, -1.55], ["S", 0.0, 1.84, -1.55], ["S", 1.59, -0.91, 1.56], ["Mo", -1.59, 2.75, 0.0], ["Mo", 1.59, 2.75, 0.0], ["Mo", 3.18, 0.0, 0.0], ["Mo", -3.18, 0.0, 0.0], ["Mo", 1.58, -2.75, 0.0], ["Mo", -1.59, -2.75, 0.0], ["S", -3.17, 1.84, -1.56], ["S", 0.0, -3.66, -1.56], ["S", -3.17, 1.84, 1.55], ["S", 0.0, -3.67, 1.55]]}}}, "notes": {"on all the methods": ["Charges from +2 to 0 were calculated, in a supercell of 54 atoms whose images lie 9.5 Å apart. There, at one mean-value k-point, away from Γ, VASP relaxed 15 defect structures with PBEsol, and then, with r²SCAN+rVV10, the best at each charge that the defect held. A relaxation stops, often at its first step in the second functional, once it is predicted to gain under 4 meV more in the first or 8 meV in the second (16 after its first step), and that gain is counted. One that runs out of steps may have up to 50 meV left. The size correction (after Kumagai and Oba) uses a static permittivity of 5.8 to 14.8 by axis. That correction takes the crystal as uniform, and served for the search's comparisons of sites, structures and spins in PBEsol and r²SCAN+rVV10, and for relaxation energies. For the formation energies and levels it was then replaced, in each functional and supercell, by a like correction for a Gaussian charge in a stack of dielectric slabs, one for each layer, with 0.7 Å of vacuum between them and the same overall permittivities. That includes a dipole across the nearest gap between layers, whose size was matched to the far atoms' potentials. None of the tests against measurements used the slabs. Of the structures in PBEsol, 4 began from random distortions, at a charge of 0. Where PBEsol left other forms near the best there, the lowest few were relaxed in r²SCAN+rVV10 too. That stage found no clearly lower state that is counted.", "Only the nearest neighbours are listed, so longer bonds may be left out.", "Every value leaves out spin–orbit coupling, which in r²SCAN+rVV10 hardly changes the host's gap. It is strong in the 5d shell of W, so any level or spin that involves that shell is less sure.", "The host was relaxed with its symmetry kept. On a coarser k-mesh that both codes took, VASP's gap with the supercell's PAW files differs from our DFT code's in HSE06 by +0.013 eV (+0.9%), and in DD-RSH-CAM by +0.011 eV (+0.7%).", "DD-RSH-CAM's share of exact exchange comes from the electronic permittivity in r²SCAN, and wasn't made self-consistent. Fitted to the screening in the random-phase approximation on r²SCAN's bands, its inverse range is 1.39 Å⁻¹.", "The search can still miss a lower structure. In 91 settled defects of a random sample, twelve further random starting structures at each charge that they held lowered the least energy at some Fermi level by over 0.1 eV in 11, in r²SCAN's first supercell. The median of those falls was 0.4 eV (17% of the gap), and the largest 1.9 eV. Counting unstable charges too, 27 of 424 states fell by over 0.1 eV. This record's values include no such further random structures.", "To scale any error here, 0.1 eV is 6.8% of this crystal's gap in HSE06. The tests and other runs of ours that the methods' notes cite mostly used earlier builds of the programs."], "on r²SCAN+rVV10": ["Aligned by the mean electrostatic potential, HSE06's valence-band top lies 0.29 eV below r²SCAN+rVV10's, and its conduction-band bottom 0.17 eV above r²SCAN+rVV10's, whose gap is 1.02 eV with the supercell's settings. Unless it is said below, a deep level stays put while those edges move, so its depth changes by that edge's shift.", "With r²SCAN+rVV10, VASP also relaxed the states that are stable or nearly so in a larger supercell, of 114 atoms whose images lie 13.8 Å apart, and corrected them likewise. That changed their energies by −0.01 eV at 0. In that cell they and the perfect crystal were last relaxed with four k-points in place of one, which by itself changed their energies by up to 0.01 eV. The results include those changes, while the structures are the first cell's. Any other charge takes the change of the nearest one that was repeated. Counting from the valence-band top, the first cell alone gave no level in the gap.", "The defect is neutral at every Fermi level, with no level in the gap.", "At a charge of 0, it has 6 S at 2.40 Å, where Mo had 6 S at 2.40 Å.", "Each layer's mean position in its plane was held, since in a supercell one defect can make whole layers slide, as it couldn't in a large crystal. Where W has a partly filled d or f shell, its levels are less sure, since r²SCAN misplaces such a shell. No run was made at a negative charge, since the search stops where PBEsol shows no level of the defect's own for more electrons, so such a state isn't ruled out.", "The chemical potentials rest on energies at 0 K in r²SCAN+rVV10, by our DFT code, of the elements, the host and any competing phases, each relaxed within its symmetry and searched for lower magnetic states in small cells. Those phases were picked from lists of known and predicted crystals by earlier calculations and learned potentials' estimates, so one may have been missed. Unmeasured cells that seem to be only the host with a little of the guest weren't counted.", "The formation energy depends only on the difference between the two chemical potentials, and other pairs may give the same.", "The potentials depend on a compound of which our lists have no measured structure. If it isn't really so stable, the defect would usually cost less."], "on HSE06": ["Our DFT code then relaxed the perfect cell and one of the defect's structures in HSE06, on the same lattice but without dispersion forces. The perfect cell's atoms moved by up to 0.02 Å, which gained 0.14 eV, and the defect's structures were given the same moves beforehand. The valence-band top and the gap of 1.35 eV are HSE06's by our DFT code for the crystal's own cell, whose atoms were relaxed likewise, but on a k-mesh and with its symmetry kept. That narrowed the gap by 0.13 eV.", "At each structure's end our DFT code searched for a lower electronic state, with the net spin free. The atoms were held in that search, so it can miss a state that is lower only once they have moved. For the states that count it found none more than 0.03 eV lower.", "With r²SCAN+rVV10, VASP also relaxed the states that are stable or nearly so in a larger supercell, of 114 atoms whose images lie 13.8 Å apart, and corrected them likewise. That changed their energies by −0.01 eV at 0. In that cell they and the perfect crystal were last relaxed with four k-points in place of one, which by itself changed their energies by up to 0.01 eV. HSE06 wasn't run in that cell, and its energies at those charges are given the same changes. Any other charge takes the change of the nearest one that was repeated.", "The defect is neutral at every Fermi level, with no level found in the gap. No positive state was found to be stable in the gap. No negative state was found to be stable in the gap.", "Counting from the valence-band top, the study from r²SCAN+rVV10's energies, in HSE06's gap of 1.48 eV on r²SCAN's structure, has no level in the gap.", "At a charge of 0, it has 6 S at 2.39 Å, where Mo had 6 S at 2.39 Å.", "The defect's own relaxation in HSE06 gained 0.00 eV at 0.", "Each layer's mean position in its plane was held, since in a supercell one defect can make whole layers slide, as it couldn't in a large crystal. Where W has a partly filled d or f shell, its levels are less sure, since its starting structures and spins come from semilocal functionals, and a hybrid too can misplace such a shell. No run was made at a negative charge, since the search stops where PBEsol shows no level of the defect's own for more electrons, so such a state isn't ruled out."], "on DD-RSH-CAM": ["Our DFT code then relaxed the perfect cell and one of the defect's structures in DD-RSH-CAM, on the same lattice but without dispersion forces. The perfect cell's atoms moved by up to 0.02 Å, which gained 0.14 eV, and the defect's structures were given the same moves beforehand. The valence-band top and the gap of 1.38 eV are DD-RSH-CAM's by our DFT code for the crystal's own cell, whose atoms were relaxed likewise, but on a k-mesh and with its symmetry kept. That narrowed the gap by 0.11 eV. DD-RSH-CAM's share of exact exchange falls from 100% at short range to 8% at long range, which is the inverse of the crystal's electronic permittivity, and is half way between at 0.3 Å. Where a band edge is made of d levels whose shell isn't full, DD-RSH-CAM's gap can be far too wide: by 1 to 3 eV in the monoxides from MnO to NiO (Liu et al., 2020, J. Phys.: Condens. Matter 32, 015502). In our tests it is 0.7 eV too wide in TiO₂, whose shell is empty, and in LiCoO₂, whose cobalt has no moment, it is 6.5 eV where HSE06 gives 4.2.", "At each structure's end our DFT code searched for a lower electronic state, with the net spin free. The atoms were held in that search, so it can miss a state that is lower only once they have moved. For the states that count it found none more than 0.03 eV lower.", "With r²SCAN+rVV10, VASP also relaxed the states that are stable or nearly so in a larger supercell, of 114 atoms whose images lie 13.8 Å apart, and corrected them likewise. That changed their energies by −0.01 eV at 0. In that cell they and the perfect crystal were last relaxed with four k-points in place of one, which by itself changed their energies by up to 0.01 eV. DD-RSH-CAM wasn't run in that cell, and its energies at those charges are given the same changes. Any other charge takes the change of the nearest one that was repeated.", "The defect is neutral at every Fermi level, with no level found in the gap. No positive state was found to be stable in the gap. No negative state was found to be stable in the gap.", "Counting from the valence-band top, the study from r²SCAN+rVV10's energies, in HSE06's gap of 1.5 eV, has no level in the gap.", "At a charge of 0, it has 6 S at 2.39 Å, where Mo had 6 S at 2.39 Å.", "The defect's own relaxation in DD-RSH-CAM gained 0.00 eV at 0.", "Each layer's mean position in its plane was held, since in a supercell one defect can make whole layers slide, as it couldn't in a large crystal. Where W has a partly filled d or f shell, its levels are less sure, since its starting structures and spins come from semilocal functionals, and a hybrid too can misplace such a shell. No run was made at a negative charge, since the search stops where PBEsol shows no level of the defect's own for more electrons, so such a state isn't ruled out."]}, "run_times": ["HSE06 single point, with a search for lower states, in our DFT code (54 atoms): 173 s on 8 vCPUs (AMD EPYC).", "HSE06 relaxation, with a search for lower states, in our DFT code, 2 runs (54 atoms): 100 to 164 s each on 8 vCPUs (AMD EPYC).", "HSE06 band edges of the host in our DFT code, 2 runs (6 atoms): 11 to 12 s each on 16 vCPUs (AMD EPYC, Intel Xeon).", "HSE06 relaxation of the host's own cell in our DFT code (6 atoms): 13 s on 8 vCPUs (AMD EPYC).", "DD-RSH-CAM single point, with a search for lower states, in our DFT code (54 atoms): 247 s on 8 vCPUs (AMD EPYC).", "DD-RSH-CAM relaxation, with a search for lower states, in our DFT code, 2 runs (54 atoms): 138 to 254 s each on 8 vCPUs (AMD EPYC).", "DD-RSH-CAM band edges of the host in our DFT code, 2 runs (6 atoms): 12 to 15 s each on 16 vCPUs (AMD EPYC, Intel Xeon).", "DD-RSH-CAM relaxation of the host's own cell in our DFT code (6 atoms): 11 s on 8 vCPUs (AMD EPYC).", "HSE06 single point of a reference in our DFT code, 2 runs (1 atoms): 11 to 14 s each on 8 vCPUs (AMD EPYC).", "r²SCAN+rVV10 single point, with a search for lower states, in our DFT code, 2 runs (54 atoms): 63 to 112 s each on 8 vCPUs (AMD EPYC).", "r²SCAN+rVV10 single point of a reference in our DFT code, 2 runs (1 atoms): 3 to 4 s each on 8 vCPUs (AMD EPYC)."]}